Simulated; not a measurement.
{"formula": "NiCo3O8", "space_group": "R-3m", "property": "orbital make-up of the electronic states", "method": {"name": "r²SCAN+U+rVV10 (U = 2.4 eV on Ni and 2.3 eV on Co), with Löwdin's projections of the states", "program": "our DFT code", "known_error": "In our tests on eleven compounds of Cr to Ni, VASP's U, which acts on other orbitals than our DFT code's, gave the d states 1 to 9 points more of the valence edge, in one made the lowest empty state another band's, and moved the d states' centre up by up to 0.4 eV and the anion's p down by up to 0.6 in the five where those were compared, while another choice of orbitals often changes a share by 10 to 60% of itself."}, "notes": ["Our DFT code projects the states on free atoms' orbitals, made orthogonal by Löwdin's method, and our own script averages over energy, so counts and shares are approximate.", "A shell's centre is the mean energy of the middle 80% of its filled states, over all its element's atoms, and its marks are the means around their 10% and 90% points. Its count includes its share of the bonds, so a formally empty shell has one too.", "What a shell has below the lowest energy that is counted, as in the 2s bands of N, O and F, is left out, so its count can be short.", "Energies are from the valence-band top, and states are counted down to −12 eV. A shell may have gaps between its marks, so its centre is a mean and needn't be a level. Weight in a distant band can pull a mark far out, and the centre too.", "The U lowers the filled states of the shell that it acts on and raises the empty ones, so these figures depend on its size.", "The shares of the highest filled and the lowest empty state are means over any states that are degenerate with them. Those within 0.3 eV can differ, since a flatter band nearby can outweigh that state.", "The rest of the states lies in shells that aren't named, such as most elements' outer s, or in no orbital, as between the atoms. Most metals' empty p shells aren't projected on, so their neighbours' counts and shares take in part of that weight.", "The remaining notes are on the crystal's structure and ground state.", "In our tests on oxides, the gap in r²SCAN with a U missed measured ones by 0.5 eV on average, and was about as often too wide as too narrow.", "r²SCAN+U+rVV10 can choose the wrong magnetic order, or give one to a crystal that really has none."], "caution": "The crystal's structure or ground state is in some doubt; see the notes after the results.", "values": {"filled_shells": {"Ni 3d": {"electrons_per_atom": 7.9, "centre_eV": -3.59, "lower_mark_eV": -5.9, "upper_mark_eV": -1.3}, "Co 3d": {"electrons_per_atom": 6.9, "centre_eV": -3.52, "lower_mark_eV": -6.0, "upper_mark_eV": -1.0}, "O 2p": {"electrons_per_atom": 4.8, "centre_eV": -3.0, "lower_mark_eV": -5.9, "upper_mark_eV": -0.6}}, "shares_within_0.3_eV_of_the_valence_band_top_percent": {"O 2p": 83, "Co 3d": 14, "Ni 3d": 2, "the rest": 1}, "shares_within_0.3_eV_of_the_conduction_band_bottom_percent": {"Co 3d": 66, "O 2p": 20, "Ni 3d": 11, "the rest": 3}, "shares_of_the_highest_filled_state_percent": {"O 2p": 94, "Co 3d": 4, "Ni 3d": 1, "the rest": 1}, "shares_of_the_lowest_empty_state_percent": {"Co 3d": 85, "Ni 3d": 7, "O 2p": 6, "the rest": 2}}, "structure": {"cell": {"a": 5.595, "c": 13.104}, "sites": [["Ni", "3a", 0, 0, 0], ["Co", "9e", 0.5, 0, 0], ["O", "6c", 0, 0, 0.2627], ["O", "18h", 0.1657, 0.8343, 0.0712]], "relaxed_in": "r²SCAN+U+rVV10 (U = 2.4 eV on Ni and 2.3 eV on Co)", "starting_structure": "a calculated one from the Materials Project"}, "ground_state": {"method": "r²SCAN+U+rVV10", "program": "our DFT code", "energy_above_hull_meV_per_atom": 189, "magnetic_order": "antiferromagnetic"}, "notes_on_the_results": {"notes": ["The remaining notes are on the crystal's structure and ground state.", "In its magnetic order, a distortion strains the crystal by up to 0.4%, which is averaged out in the structure that is given.", "The electrons with a U may settle in several states, and this is the lowest that a search found in this cell."]}, "run_times": {"this_property": ["Our DFT code, r²SCAN+U+rVV10 single point with density of states (24 atoms, 6×6×6 k-mesh, 12×12×12 k-mesh for the density of states, spin-polarised): 4.6 min on 16 vCPUs (AMD EPYC)."]}}